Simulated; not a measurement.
{"formula": "WSi2", "space_group": "I4/mmm", "property": "dilute substitutional solute", "of": {"solute": "Mo"}, "method": {"name": "r²SCAN supercell, relaxed in a fixed cell and corrected for its strain", "program": "dft", "known_error": "In pure non-magnetic metals, plain r²SCAN missed 22 measured heats of solution by 0.13 eV on average and up to 0.5, 32 changes of volume by 0.6 Å³ and up to 3.8, with transition metals' the worst, and 18 bindings with a vacancy by 0.07 eV and up to 0.2, and all three heats at saturation were 0.3 to 0.7 eV too high; no compound was checked."}, "notes": ["One atom of Mo took the place of one of W or Si in a supercell of 60 atoms that repeats every 10.2 Å, and the atoms were relaxed in the fixed cell. Each of two unlike sites was calculated.", "No site between the atoms was calculated. Each relaxation kept its starting symmetry, so a lower form with less would have been missed. Zero-point motion and the entropy of vibrations are left out.", "The values leave out spin–orbit coupling."], "caution": "Some of these results are doubtful; see the notes after them.", "values": {"replaces": "W", "heat_of_solution_from_its_element_eV": -1.42, "chemical_potential_of_the_replaced_atom_for_that_heat_from_its_element_eV": -0.94, "heat_of_solution_at_saturation_eV": 0.0, "change_of_volume_Å3_per_solute_atom": 0.0, "strongest_binding_with_a_neighbouring_vacancy_eV": null}, "structure": {"cell": {"a": 3.212, "c": 7.803}, "sites": [["W", "2a", 0, 0, 0], ["Si", "4e", 0, 0, 0.3349]], "relaxed_in": "r²SCAN", "starting_structure": "a measured one from the Crystallography Open Database"}, "ground_state": {"method": "r²SCAN", "program": "dft", "energy_above_hull_meV_per_atom": 0, "magnetic_order": "none"}, "notes_on_the_results": {"notes": ["With a vacancy of Si at 2.61 Å, a check fails. The electrons or holes that it frees crowd the bands of so small a supercell, which can make its energy far too high. So any figure below for the binding energy is only as calculated, and doesn't count as a value.", "Its heat of solution on W is −1.42 eV, counted from bcc Mo (space group Im-3m), so dissolving it gives off heat. That is for the growth of the host that favours the solute most, with a chemical potential, counted from the element at 0 K, of −0.94 eV for W, in equilibrium with elemental Si. It would be 3.16 eV on Si, in the growth that favours each. So those differences aren't site preferences. In a growth in which the host is poorest in W, the Mo prefers the site of W to that of Si by 5.04 eV. In a growth in which the host is poorest in Si, the Mo prefers the site of W to that of Si by 3.68 eV. At saturation the heat on W is 0.00 eV, with chemical potentials, counted from the elements at 0 K, of −0.52 eV for Mo and −0.02 eV for W, in equilibrium with solid W₃MoSi₈ from our own calculations. That heat depends on how stable solid W₃MoSi₈ really is, for which only a predicted structure was used. With little or no cost even then, it may dissolve far beyond the dilute limit, or form a compound that isn't listed.", "Relaxing moves the nearest atoms: 10 Si by under 0.01 Å on average. By the cell's stress and the host's bulk modulus, each atom of Mo would hardly change the crystal's volume, by 0.0 Å³. The Mo has next to no moment.", "Its binding energy with a vacancy of Si at 2.61 Å is −0.01 eV, which is too little to tell from none. There the Mo, which is on W, moves 0.09 Å away from the empty site. With other neighbours it is −0.03 eV for Si at 2.61 Å and −0.05 eV for W at 3.21 Å. Each is counted from the solute and the vacancy in cells of their own, with every cell corrected for its strain. A lone vacancy takes 2.21 eV on W and 2.37 eV on Si, in the growth for which the heat of solution is given.", "The remaining notes are on the crystal's structure and ground state.", "Learned potentials relaxed some other structures of this formula and put them higher, and DFT didn't calculate them, so one may still be lower."]}, "run_times": {"this_property": ["Choice of a supercell: 3 s on 16 vCPUs (AMD EPYC).", "r²SCAN single point (3 atoms, 4,000 k-points): 46 s on 4 vCPUs (Intel Xeon 6975P-C).", "r²SCAN single point, 19 runs: from 13 s (3 atoms, 4,000 k-points) to 3.6 min (59 atoms, 200 k-points) on 16 vCPUs (AMD EPYC), summing to 22 min.", "r²SCAN relaxation in a fixed cell, 15 runs (3×3×3 k-mesh): from 15 s (60 atoms, 3 steps) to 1.7 min (59 atoms, 6 steps) on 16 vCPUs (AMD EPYC), summing to 9.9 min.", "Together these used 8.7 vCPU-hours.", "Its runs, timed or not, include those on the perfect crystal, but not any shared ones behind its elements' energies and its competing phases."]}}